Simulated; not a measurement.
{"step": "CHCHCCH* + O* → CHCCHC* + OH*", "face": "Ir(211)", "about": "Part of a network of reactions for the thermal atomic layer deposition of Ir on itself. The slab was cut from the crystal at rev-vdW-DF2's lattice (a = 3.859 Å), and is 8.5 Å thick, with its lowest 50% of atoms held. It has (111) terraces three atoms wide, between (100) steps. In rev-vdW-DF2's tests of this slab with Cl, CO and an adatom, a finer k-mesh than the energies' moved an energy of adsorption by up to 0.008 eV (0.4%), a wider cell (where the site was the same) by 0.009 eV (0.5%), and more held layers by 0.02 eV (1.2%), where the percentages are of those energies' mean size.", "method": "Plane-wave PAW DFT in our DFT code. rev-vdW-DF2 made the structures and vibrations, from starts that learned potentials proposed, and r²SCAN+rVV10, optB88-vdW and RPBE are single points on those structures. optB88-vdW is close kin to rev-vdW-DF2, so their agreement shows little, and RPBE has no dispersion, so it binds large fragments too weakly. A star marks what is adsorbed. Each fragment is alone in its cell on a clean face, where a film that grows is crowded and rough. Energies are electronic, with no zero-point energy unless they say so. The slab is Ir72, with its lowest 36 atoms held, in a cell of 1.09 nm² by 25 Å, with a dipole correction. Its k-mesh is 2×2 shifted for structures and 3×3 shifted for energies, which are extrapolated from a Gaussian smearing of 0.2 eV. Each energy had a search for lower electronic states. rev-vdW-DF2's also tested for a magnet, and the other methods have spin only where it found one. Wavenumbers are with the slab held still, so by the reduced mass the stretch of a bond to one of its atoms is too low, by up to about half where that atom is much the lighter. Reactants and products are each at their lowest found, and apart, from runs that aren't among those timed here. Atoms count as bonded within 1.22 times the sum of their covalent radii plus 0.1 Å, and hollows of different stacking aren't told apart.", "search": "The learned potential PET-MAD began 18 scans and 40 guesses with the bonds half made, and refined the lowest, which it also tried at 24 other places. Another learned potential climbed from 32 copies of the lowest tops. DFT tried 4 of the lowest paths, and a lower one may exist. Moves between sites and conformers are taken to be faster than the step. One calculator jumped between all these structures, which is the likely cause of any warning on its trajectory's energy.", "known_errors": ["Against 15 barriers of small molecules on Ru, Rh, Ir and NiAl, derived from measurements (three are those of functionals that match molecular beams, one of them RPBE), the mean absolute error was 0.41 eV (46% of the mean size) in rev-vdW-DF2, 0.50 (55%) in r²SCAN+rVV10, 0.35 (39%) in optB88-vdW and 0.16 (18%) in RPBE. On average rev-vdW-DF2 put the 7 from the gas 0.56 eV (77%) too low, the 5 splittings on the surface 0.29 eV (31%) too low and the 3 recombinations 0.28 eV (22%) too high. In rev-vdW-DF2, 29 differences between them of over 0.2 eV (0.87 on average) were 58% off, and 86% had the right sign. So rev-vdW-DF2 missed our pass mark (0.2 eV and 25%, with differences under 50% off and 85% right in sign). RPBE met it. Trends between faces are barely tested. No measured case had a halogen, a precursor or a large ligand, or was on Mo or a silicide.", "A random 162 steps were searched again on PET-MAD alone, about three times as hard and from another seed. In rev-vdW-DF2 its top was over 0.1 eV lower (about 14% of a typical barrier) in 24, and that much higher in 11. Only 10 of the lower ones were converged saddles that lead to the products, and those were at most 0.5 eV lower.", "As a test of the program alone, VASP made r²SCAN+rVV10 single points on the same structures for 1099 steps of smaller fragments without spin. Its barriers differed from our DFT code's by a mean 0.004 eV (0.6% of their mean size), and by at most 0.03."], "outcome": "The top is a saddle that was converged on DFT's forces, with a negative curvature along its mode. DFT relaxations from its two sides gave the structures before and after it. Those could stop at 0.05 eV/Å, so either may be a shelf and no true minimum.", "top_above_the_reactants_eV": {"rev-vdW-DF2": 1.34, "r²SCAN+rVV10": 1.46, "optB88-vdW": 1.35, "RPBE": 1.28, "range": "0.18 eV, 13% of their mean size (0.12 eV without RPBE)"}, "reaction_energy_eV": {"rev-vdW-DF2": 0.27, "r²SCAN+rVV10": 0.25, "optB88-vdW": 0.29, "RPBE": 0.19, "range": "0.10 eV, 40% of their mean size (0.04 eV without RPBE)", "signs": "agree"}, "rates": {"about": "By transition-state theory, at kT/h over the highest in free energy of the top and the two sides, with no tunnelling, diffusion or count of equivalent paths. Where two fragments meet, a constant is per site, and is to be multiplied by both coverages. The adsorbate's atoms vibrate harmonically on a rigid slab, with imaginary modes and those under 50 cm⁻¹ raised to that, which understates the entropy of what is loosely bound.", "°C": [200, 300, 400], "forward": {"rev-vdW-DF2_zero_point_change_to_the_top_eV": -0.16, "rev-vdW-DF2_prefactor_over_the_top_at_300_°C_per_s": "1.2e+13", "log10_rate_constant_per_s": {"rev-vdW-DF2": [0.5, 2.7, 4.3], "r²SCAN+rVV10": [-0.9, 1.6, 3.4], "optB88-vdW": [0.4, 2.6, 4.3], "RPBE": [1.1, 3.3, 4.8], "range": [2.0, 1.7, 1.4], "range_without_RPBE": [1.4, 1.1, 0.9]}}, "backward": {"rev-vdW-DF2_zero_point_change_to_the_top_eV": -0.15, "rev-vdW-DF2_prefactor_over_the_top_at_300_°C_per_s": "4.3e+12", "log10_rate_constant_per_s": {"rev-vdW-DF2": [2.8, 4.5, 5.8], "r²SCAN+rVV10": [1.3, 3.3, 4.7], "optB88-vdW": [2.9, 4.6, 5.8], "RPBE": [2.6, 4.4, 5.6], "range": [1.6, 1.3, 1.1], "range_without_RPBE": [1.6, 1.3, 1.1]}}}, "in_rev-vdW-DF2": {"apart": {"CHCHCCH*": "C to 2 Ir (×3); C to 1 Ir", "O*": "O to 2 Ir", "CHCCHC*": "C to 3 Ir; C to 1 Ir (×2); C to 2 Ir", "OH*": "O to 2 Ir"}, "along_the_path": {"before": {"eV_against_the_top_on_the_structures_mesh": -0.95, "parting_C6–H7_Å": 1.1, "forming_H7–O8_Å": 2.33, "bonded": "C to 2 Ir (×3); C to 1 Ir; O to 2 Ir"}, "top": {"eV_against_the_top_on_the_structures_mesh": 0.0, "parting_C6–H7_Å": 1.44, "forming_H7–O8_Å": 1.21, "bonded": "C to 2 Ir (×3); C to 1 Ir; O to 2 Ir"}, "after": {"eV_against_the_top_on_the_structures_mesh": -0.72, "parting_C6–H7_Å": 2.86, "forming_H7–O8_Å": 0.98, "bonded": "C to 2 Ir (×2); C to 1 Ir; C to 3 Ir; O to 2 Ir"}}, "at_the_top": {"bonds_to_the_slab_Å": {"C1–Ir(s)": [2.01, 2.25], "C3–Ir(s)": [2.04, 2.2], "C4–Ir(s)": [2.23], "C6–Ir(s)": [2.0, 2.15], "O8–Ir(s)": [2.02, 2.04]}, "own_bonds_Å": {"C1–H2": 1.09, "C1–C3": 1.4, "C3–C4": 1.42, "C4–H5": 1.1, "C4–C6": 1.47, "H7–O8": 1.21}, "bader_charge_e": -1.13, "bader_charges_e": {"C1": -0.21, "H2": 0.1, "C3": -0.25, "C4": -0.03, "H5": 0.08, "C6": -0.38, "H7": 0.43, "O8": -0.87}, "work_function_eV": {"clean": 5.53, "with_it": 5.15}, "d_band_centre_of_the_bonded_atoms_when_clean_eV": -2.05, "largest_move_of_a_slab_atom_Å": 0.15, "wavenumbers_cm-1": "1519i 201 257 288 306 357 379 424 489 500 544 586 677 705 839 937 1002 1044 1133 1206 1234 1456 3023 3052", "structure_Å": "C1 0.00 0.00 1.64; H2 0.31 0.39 2.62; C3 -0.14 -1.35 1.30; C4 -0.89 -2.56 1.32; H5 -1.78 -2.65 1.95; C6 -0.40 -3.70 0.54; H7 -0.70 -5.02 1.04; O8 -1.24 -6.08 1.26; Ir(s) -0.73 1.06 0.10; Ir(s) 1.41 -0.80 0.07; Ir(s) -1.12 -1.54 -0.66; Ir(s) -1.37 -4.16 -1.32; Ir(s) 1.18 -3.37 -0.63; Ir(s) -2.88 -5.91 0.07; Ir(s) -0.63 -7.61 0.08"}}, "run_times": ["a search for a fragment's poses with the learned potential PET-MAD (79 atoms): 478 s on 16 vCPUs (AMD EPYC).", "a search for a step's saddles with the learned potential PET-MAD (80 atoms): 1,173 s on 16 vCPUs (AMD EPYC).", "rev-vdW-DF2 search for a saddle and its ends in our DFT code, with the learned potential PET-MAD choosing the steps, 2 runs (80 atoms): 558 to 2,081 s each on 16 vCPUs (AMD EPYC, Intel Xeon).", "rev-vdW-DF2 relaxation of a slab in our DFT code (72 atoms): 37 s on 16 vCPUs (AMD EPYC).", "rev-vdW-DF2 single point on a slab in our DFT code, with a search for lower electronic states, 3 runs (72 to 80 atoms): 23 to 314 s each on 16 vCPUs (AMD EPYC).", "r²SCAN+rVV10 single point on a slab in our DFT code, with a search for lower electronic states, 2 runs (72 to 80 atoms): 120 to 182 s each on 16 vCPUs (AMD EPYC).", "optB88-vdW single point on a slab in our DFT code, with a search for lower electronic states, 2 runs (72 to 80 atoms): 48 to 60 s each on 16 vCPUs (AMD EPYC).", "RPBE single point on a slab in our DFT code, with a search for lower electronic states, 2 runs (72 to 80 atoms): 37 to 42 s each on 16 vCPUs (AMD EPYC).", "searches for saddles and their ends with a learned potential, and not DFT (80 atoms): 17 s on one shared H100.", "rev-vdW-DF2 force constants of an adsorbate by finite differences in our DFT code, 2 runs (80 atoms): 511 to 1,683 s each on 16 vCPUs (Intel Xeon)."]}